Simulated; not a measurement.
{"formula": "Sr2TeSe", "space_group": "R-3m", "property": "band gap under pressure", "method": {"name": "r²SCAN+rVV10, from cells of slightly less and more volume with the shape and atoms relaxed, at 0 K", "program": "dft", "known_error": "In our tests of r²SCAN on nine mostly stiff crystals without moments, the gap's dE/d ln V was on average 1.0 eV from the measured one and its dE/dP 7 meV per GPa, though a soft crystal's error per GPa can be many times that."}, "notes": ["The slopes leave out spin–orbit coupling, which can change them.", "The remaining notes are on the crystal's structure and ground state.", "The gap in r²SCAN+rVV10 is typically 20 to 30% too narrow, by our tests.", "With spin–orbit coupling a gap in r²SCAN+rVV10 is usually too narrow, so it needn't be nearer the real one than the gap without."], "values": {"gap_slope_with_pressure_meV_per_GPa": -62.9, "gap_slope_with_log_volume_eV": 2.59, "least_direct_gap_slope_with_log_volume_eV": 1.87, "hydrostatic_bulk_modulus_GPa": 41.1}, "structure": {"cell": {"a": 4.557, "c": 22.413}, "sites": [["Sr", "6c", 0, 0, 0.2449], ["Te", "3a", 0, 0, 0], ["Se", "3b", 0, 0, 0.5]], "relaxed_in": "r²SCAN+rVV10", "starting_structure": "a calculated one from the Alexandria database"}, "ground_state": {"method": "r²SCAN+rVV10", "program": "dft", "energy_above_hull_meV_per_atom": 17, "band_gap_eV": 2.12, "band_gap_with_spin_orbit_eV": 1.88, "magnetic_order": "none"}, "notes_on_the_results": {"notes": ["With 2% less and more volume (steps of 0.02 in ln V), and the shape and atoms relaxed, the pressure changes by +0.86 and −0.79 GPa, which is a bulk modulus of 41.1 GPa. Each 1% of volume changes a by 0.34% and c by 0.33%.", "The r²SCAN+rVV10 gap changes by −53 meV when squeezed and by +51 meV when stretched, so dE/d ln V is 2.59 eV and dE/dP is −62.9 meV per GPa.", "The least direct gap changes by −39 meV when squeezed and by +36 meV when stretched, so its dE/d ln V is 1.87 eV and its dE/dP is −45.4 meV per GPa."]}, "run_times": {"this_property": ["r²SCAN+rVV10 relaxation in a fixed cell, 5 runs (4 atoms, 256 k-points): from 8 s (1 step) to 12 s (3 steps) on 4 vCPUs (AMD EPYC), summing to 51 s.", "r²SCAN+rVV10 single point with band energies, 3 runs (4 atoms, 64 k-points, bands at 39 k-points): 8 to 9 s each on 4 vCPUs (AMD EPYC), summing to 26 s.", "Together these used 5.1 vCPU-minutes."]}}